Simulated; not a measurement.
{"formula": "LaCrO3", "space_group": "Pnma", "property": "band gap and magnetic moments under pressure", "method": {"name": "r²SCAN+U (U = 1 eV on Cr), from cells of slightly less and more volume with the shape and atoms relaxed, at 0 K", "program": "dft", "known_error": "In our tests of r²SCAN on nine mostly stiff crystals without moments, the gap's dE/d ln V was on average 1.0 eV from the measured one and its dE/dP 7 meV per GPa, though a soft crystal's error per GPa can be many times that, and those tests say nothing of a magnet's slopes."}, "notes": ["The remaining notes are on the crystal's structure and ground state.", "In our tests on oxides, the gap in r²SCAN with a U missed measured ones by 0.5 eV on average, and was about as often too wide as too narrow.", "r²SCAN+U can choose the wrong magnetic order, or give one to a crystal that really has none."], "caution": "Some of these results are doubtful; see the notes after them.", "structure": {"cell": {"a": 5.498, "b": 7.776, "c": 5.518}, "sites": [["La", "4c", 0.0242, 0.25, 0.4949], ["Cr", "4a", 0, 0, 0], ["O", "4c", 0.4902, 0.25, 0.5687], ["O", "8d", 0.222, 0.5366, 0.7223]], "relaxed_in": "r²SCAN+U (U = 1 eV on Cr)", "starting_structure": "a measured one from the Crystallography Open Database"}, "values": {"gap_slope_with_pressure_meV_per_GPa": 6.7, "gap_slope_with_log_volume_eV": -1.23, "least_direct_gap_slope_with_log_volume_eV": null, "log_moment_slope_with_log_volume": 0.25, "hydrostatic_bulk_modulus_GPa": 185}, "measured": ["The measured bulk modulus is 188 GPa, at room temperature, by neutron diffraction under pressure, on a powder (Zhou et al., Physical Review Letters, 2011).", "A bulk modulus that is fitted to volumes under pressure depends on how fast the fit lets it rise with pressure, and can be off by several per cent. At room temperature it also tends to lie below its value at 0 K.", "Measured: bulk modulus 188 GPa (high-pressure neutron powder diffraction at room temperature)."], "ground_state": {"method": "r²SCAN+U", "program": "dft", "energy_above_hull_meV_per_atom": 0, "band_gap_eV": 2.92, "magnetic_order": "antiferromagnetic"}, "notes_on_the_results": {"notes": ["With 2% less and more volume (steps of 0.02 in ln V), and the shape and atoms relaxed, in the same magnetic order, the pressure changes by +3.85 and −3.53 GPa, which is a bulk modulus of 185 GPa. Each 1% of volume changes a by 0.41%, b by 0.35% and c by 0.25%.", "The r²SCAN+U gap changes by +22 meV when squeezed and by −27 meV when stretched, so dE/d ln V is −1.23 eV and dE/dP is 6.7 meV per GPa.", "The least direct gap changes by +15 meV when squeezed and by −27 meV when stretched. Those make no single slope. The squeezed side alone gives a dE/d ln V of −0.73 eV and the stretched side −1.34, and neither counts as a result.", "The integral of the spin density's size, which is 0.60 μB per atom, changes by −0.49% when squeezed and by +0.49% when stretched, so d ln m/d ln V is 0.25."]}, "run_times": {"this_property": ["r²SCAN+U relaxation in a fixed cell, 6 runs (20 atoms, 150 k-points, spin-polarised): from 21 s (1 step) to 50 s (4 steps) on 16 vCPUs (AMD EPYC), summing to 3.7 min.", "r²SCAN+U single point with band energies, 3 runs (20 atoms, 150 k-points, spin-polarised): from 23 s (bands at 47 k-points) to 26 s (bands at 67 k-points) on 16 vCPUs (AMD EPYC), summing to 73 s.", "Together these used 79 vCPU-minutes."]}}